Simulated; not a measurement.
{"formula": "CsV3O6(SeO3)2", "space_group": "P6_3", "property": "lattice thermal conductivity", "of": {"temperature_K": 300}, "method": {"name": "the phonons' Boltzmann equation with three-phonon, four-phonon and isotope scattering, and wave-like tunnelling between branches, on forces from r²SCAN", "program": "The DFT code, phono3py 4.13 and FourPhonon 1.3, with our own scripts for the force constants", "known_error": "In our test of r²SCAN near 300 K on 44 crystals that are bonded in three dimensions, it lay typically 13% above single crystals' measured values and 50% above polycrystals', and one in ten was off by a factor of 2."}, "notes": ["The conductivity is a mean over directions, for the perfect lattice as it is at 0 K, whether or not that survives to this temperature.", "The force constants were fitted to the forces in 48 randomly displaced supercells, with Born charges found by perturbation theory with r²SCAN.", "The strongest bonds set the cubic forces' share, which says little of a loosely held atom.", "The carriers' medians are weighted by the heat that each mode carries, and that of the free path needn't be the product of the other two. These medians follow whichever modes still carry the heat, so more scattering can raise them.", "Branches are counted from the lowest at each wavevector.", "The phonons' mesh has 147 wavevectors, and a listed mode's share of the heat is that of all its equivalent wavevectors together. The modes nearest Γ also stand for the longer waves that the mesh misses, so their shares, and those of the lowest frequencies, depend on the mesh.", "Tunnelling between branches is in the conductivity, and is left out of the shares of the heat and of the medians.", "An element's sites are numbered in the order in which the structure lists them.", "Wavevectors q are in the reciprocal axes of the conventional cell.", "The remaining notes are on the crystal's structure and ground state.", "In a chromate or an alkali metal's vanadate, the gap in r²SCAN can be too wide, as four were by 15 to 23% in our tests."], "structure": {"cell": {"a": 7.124, "c": 11.732}, "sites": [["Cs", "2b", "1/3", "2/3", -0.0063], ["V", "6c", 0.1225, 0.3331, 0.3115], ["Se", "2a", 0, 0, 0.0942], ["Se", "2b", "1/3", "2/3", 0.5323], ["O", "6c", 0.0819, 0.5377, 0.2856], ["O", "6c", 0.1164, 0.8663, 0.1572], ["O", "6c", 0.121, 0.8704, 0.8426], ["O", "6c", 0.1995, 0.7834, 0.471]], "relaxed_in": "r²SCAN", "starting_structure": "a measured one from the Crystallography Open Database"}, "values": {"conductivity_W_per_m_K": 2.0, "conductivity_by_axis_W_per_m_K": {"a": 2.3, "b": 2.3, "c": 1.3}, "isotopically_pure_conductivity_W_per_m_K": 2.0, "conductivity_in_100_nm_grains_W_per_m_K": 1.6, "conductivity_by_axis_within_one_100_nm_grain_W_per_m_K": {"a": 2.0, "b": 2.0, "c": 0.86}, "frequency_below_which_heat_is_carried_in_100_nm_grains_cm-1": {"50%": 46, "90%": 250}, "percent_of_heat_by_the_lowest_three_branches_in_100_nm_grains": 46, "lattice_thermal_diffusivity_mm2_per_s": 0.92, "isochoric_heat_capacity_MJ_per_m3_K": 2.12, "heat_carriers": {"median_free_path_nm": 23, "median_speed_km_per_s": 1.8, "median_lifetime_ps": 11, "percent_of_heat_capacity_that_carries_half_the_heat": 1.0}, "frequency_below_which_heat_is_carried_cm-1": {"50%": 44, "90%": 199}, "percent_of_heat_by_frequency_cm-1": {"0 to 50": 62, "50 to 100": 13, "100 to 150": 11, "150 to 200": 4, "200 to 250": 2, "250 to 300": 2, "300 to 350": 2, "over 350": 4}, "percent_of_heat_by_branch": {"1": 20, "2": 18, "3": 17, "4": 4, "5": 7, "6": 3, "7 to 108": 33}, "modes_that_carry_the_most_heat": [{"branch": 1, "at": "q = (1/7, 0, 1/3)", "equivalent_wavevectors": 12, "frequency_cm-1": 26, "speed_km_per_s": 1.8, "lifetime_ps": 28, "percent_of_heat": 6.4}, {"branch": 2, "at": "q = (1/7, 0, 1/3)", "equivalent_wavevectors": 12, "frequency_cm-1": 29, "speed_km_per_s": 2.4, "lifetime_ps": 14, "percent_of_heat": 6.0}, {"branch": 3, "at": "q = (0, 0, 1/3)", "equivalent_wavevectors": 2, "frequency_cm-1": 29, "speed_km_per_s": 2.7, "lifetime_ps": 50, "percent_of_heat": 5.8}, {"branch": 5, "at": "q = (1/7, 0, 1/3)", "equivalent_wavevectors": 12, "frequency_cm-1": 46, "speed_km_per_s": 2.8, "lifetime_ps": 9.8, "percent_of_heat": 5.4}, {"branch": 3, "at": "q = (1/7, 0, 0)", "equivalent_wavevectors": 6, "frequency_cm-1": 37, "speed_km_per_s": 4.2, "lifetime_ps": 9.3, "percent_of_heat": 5.2}, {"branch": 2, "at": "q = (1/7, 0, 0)", "equivalent_wavevectors": 6, "frequency_cm-1": 21, "speed_km_per_s": 2.8, "lifetime_ps": 21, "percent_of_heat": 4.9}, {"branch": 1, "at": "q = (1/7, 0, 0)", "equivalent_wavevectors": 6, "frequency_cm-1": 18, "speed_km_per_s": 2.4, "lifetime_ps": 22, "percent_of_heat": 3.9}, {"branch": 1, "at": "q = (2/7, 0, 1/3)", "equivalent_wavevectors": 12, "frequency_cm-1": 37, "speed_km_per_s": 1.6, "lifetime_ps": 20, "percent_of_heat": 2.3}], "heat_capacity_weighted_anharmonic_linewidth_percent_of_frequency": 1.9, "cubic_forces_at_classical_thermal_displacements_percent_of_harmonic": 14, "four_phonon_percent_of_heat_carrying_phonons_scattering": 9, "tunnelling_percent_of_conductivity": 16}, "ground_state": {"method": "r²SCAN", "program": "dft", "energy_above_hull_meV_per_atom": 0, "magnetic_order": "none"}, "notes_on_the_results": {"notes": ["The conductivity would be 10% higher without four-phonon scattering, and unchanged in the relaxation-time approximation.", "Our own correction for the longest sound waves, which phono3py's mesh samples poorly, gives 14% of the conductivity.", "The grains' walls are taken to scatter every phonon. The conductivity in grains includes 0.32 W/(m K) of tunnelling, which was calculated again with the walls' scattering added to the modes' widths. The values by axis within one grain include tunnelling.", "Tunnelling isn't calculated again for the mean values without four-phonon scattering and with one isotope of each element, but is held at 0.31 W/(m K).", "By the fitted force constants, the lowest optical mode at Γ is 48 cm⁻¹, moving the atoms mostly perpendicular to c, with 31% of its kinetic energy on O, 26% on V, 23% on Se (14% on Se2) and 20% on Cs; and the lowest mode of the waves that double the cell, at A, is 31 cm⁻¹, moving the atoms mostly perpendicular to c, with 30% of its kinetic energy on O, 24% on Se (13% on Se2 and 11% on Se1), 24% on V and 21% on Cs. Under 40 cm⁻¹ the fit can be off by tens of cm⁻¹, and can hide a weak instability. A mode can be low because its atoms are heavy, so these shares needn't show which atom is held most loosely.", "A separate calculation of its harmonic spectrum, by frozen waves, found no imaginary mode at its own wavevectors."]}, "run_times": {"this_property": ["Drawing of randomly displaced supercells: 3 s on 4 vCPUs (AMD EPYC).", "r²SCAN single point, 50 runs: from 8 s (108 atoms, 2 k-points) to 1.7 min (180 atoms, 4 k-points) on 16 vCPUs, summing to 21 min.", "r²SCAN single point, 2 runs (108 atoms, 1 k-point): 34 s each on 4 vCPUs (Intel Xeon).", "r²SCAN DFPT permittivity and Born charges with their ground state (36 atoms, 48 k-points, further k-points of its own for the field's response): 58 s on 16 vCPUs (Intel Xeon).", "phono3py and FourPhonon, phonon Boltzmann transport with three-phonon scattering and randomly sampled four-phonon processes, after a fit of force constants to given forces (36 atoms, 147 three-phonon q-points): 6.3 min on 16 vCPUs (AMD EPYC).", "Together these used 7.5 vCPU-hours."]}}